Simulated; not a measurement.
{"formula": "Y4ZnIn", "space_group": "P4/mmm", "property": "a calculation that gave no result", "of": {"calculation": "magnetocrystalline anisotropy", "settings": {"functional": "r2SCAN", "self-consistent": false}}, "method": {"name": "magnetocrystalline anisotropy, for the crystal as relaxed in r²SCAN", "program": "dft"}, "notes": ["The remaining notes are on the crystal's structure and ground state.", "r²SCAN can give a metal moments that are too large, or that the real one lacks, and can choose the wrong order."], "structure": {"cell": {"a": 3.666, "c": 12.418}, "sites": [["Y", "2g", 0, 0, 0.3412], ["Y", "2h", 0.5, 0.5, 0.1399], ["Zn", "1a", 0, 0, 0], ["In", "1d", 0.5, 0.5, 0.5]], "relaxed_in": "r²SCAN", "starting_structure": "a calculated one from the Alexandria database"}, "ground_state": {"method": "r²SCAN", "program": "dft", "energy_above_hull_meV_per_atom": 53, "magnetic_order": "antiferromagnetic"}, "notes_on_the_results": {"notes": ["The anisotropy is not settled, since the spins' response to spin–orbit coupling could not be solved."]}, "run_times": {"this_calculation": ["r²SCAN single point with force-theorem magnetic anisotropy, stopped by an error (6 atoms, 294 k-points, spin-polarised): 33 s on 16 vCPUs (AMD EPYC)."]}}